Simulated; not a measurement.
{"title": "SiH₂Cl₂(g) → SiH₂Cl* + Cl*, at whichever two nearby dimer atoms give the lowest path (bare Si and bare Si) on Si(001)-2×1, strained by +3.0% in its plane", "sort": "dissociative adsorption", "process": "epitaxy on Si from the vapour, or its doping, pretreatment or contamination", "equation": "SiH₂Cl₂(g) → SiH₂Cl* + Cl*", "surface": "Si(001)-2×1, strained by +3.0% in its plane: rows of dimers, eight to a cell. It is clean. The site is whichever two nearby dimer atoms give the lowest path (Si and Si), which are bare. In the equation, * marks a group on the surface.", "molecules": ["dichlorosilane"], "series": [{"series": "dissociative adsorption, as the strain changes (reaction: SiH₂Cl₂(g) → SiH₂Cl* + Cl*; crystal: Si; face: (001)-2×1; cover of the other sites: none; at whichever two nearby dimer atoms give the lowest path (bare Si and bare Si))", "what_changes": "the strain", "here": "strained by +3.0% in its plane"}, {"series": "dissociative adsorption, as the reaction changes (crystal: Si; face: (001)-2×1; cover of the other sites: none; strain: strained by +3.0% in its plane; at whichever two nearby dimer atoms give the lowest path (bare Si and bare Si))", "what_changes": "the reaction", "here": "SiH₂Cl₂(g) → SiH₂Cl* + Cl*"}], "method": {"slab": "The slab has 7 atomic layers, and was built, before its strain, at the bulk's r²SCAN+rVV10 lattice constants. Its lowest two layers are held, as is the underside's ending of H. The top's reconstruction and cover were chosen, and weren't tested against others. For this record DFT relaxed all but the 64 held atoms of the slab's 144 (Si₁₁₂H₃₂), in a periodic cell of 15.84 by 15.84 Å at 90° (2.51 nm²) that is 27.5 Å high.", "dft": "Plane-wave PAW DFT in our DFT code, with a cutoff of 510 eV (around which the plane waves fade out), the single k-point (0.25, 0.25), Gaussian smearing of 0.02 eV and a dipole correction. Each gas is one molecule in a box, at the same cutoff. Structures were converged on r²SCAN+rVV10's own forces, to 0.03 eV/Å unless a doubt says otherwise, by our optimiser, in which a learned potential only chooses the next point. Each energy is then a single point with a search for lower electronic states, magnetic ones included. The values in HSE06-D3(BJ), rev-vdW-DF2 and RPBE are such single points on r²SCAN+rVV10's structures, and not those methods' own minima or saddles. RPBE has no dispersion term, so can put a state that dispersion binds, as it does a large adsorbed molecule, far too high.", "search": "Paths were searched with the potential PET-MAD (PET-MAD-S 1.6, learned from r²SCAN without spin), with D3(BJ) added. From 10 choices of reacting atoms it relaxed 112 poses with the bonds half made, tried to climb from 16 of them to saddles, and drove the bonds from 10 other starts, and found 3 paths, repeats included. The choices were of these sorts: the two halves go to the two atoms of one dimer; the two halves go to neighbouring atoms of two dimers in one row; the two halves go to facing atoms of two dimer rows; the two halves go to opposite ends of two neighbouring dimers. 3 of the lowest paths were then tried in DFT. The record gives one that runs downhill from the gas if there is one, and otherwise the lowest, preferring those without side reactions. Each saddle has a negative curvature in DFT, and was followed down on both sides. A lower path, or another reaction altogether, may exist. Any barrier between the gas and the path's start wasn't searched for in DFT.", "zero_point_terms": "They are harmonic, from the vibrations of 13 atoms at and around the reacting bonds, with all the others held. Each is for r²SCAN+rVV10's own states, and needn't suit a method whose value is between others.", "warnings": "The optimiser's points go through the program's interface for dynamics, which can warn of a trajectory's energy whenever the search jumps to an unrelated structure. A real change of electronic state at a given structure shows against its single point, and is then listed as a doubt."}, "known_errors": ["This sort of step missed our check against measurements. Against 3 measured activation energies of hydrides' and HCl's sticking on Si(001) and Ge(001), with zero-point terms added and the lowest of our mechanisms for each, r²SCAN+rVV10 was off by 0.33 eV on average (98% of their mean size), and too low in each. On the same structures the error was 0.26 eV (77%) in HSE06-D3(BJ), 0.21 eV (62%) in rev-vdW-DF2, 0.19 eV (57%) in RPBE. An apparent activation energy of sticking is only a rough measure of the saddle's energy from the gas.", "In 94 random steps of this kind, a second search with two to four times the tries found a path more than 0.1 eV lower, or one with no barrier, in 6, where barriers averaged 1.0 eV. Six slower ones hadn't ended, and neither search can find a mechanism that wasn't among its routes.", "On our structures, mostly of non-metals, VASP's single points repeated 133 of r²SCAN+rVV10's barriers to 0.008 eV on average (1% of their mean size), and 159 reaction energies to 0.012 eV (1%). A finer k-mesh moved such values by under 0.01 eV on average (under 1%), and by 0.17 eV at most.", "Energies are electronic ones, extrapolated to no smearing, with no zero-point, thermal or entropy terms and no spin–orbit coupling. They hold for this slab and coverage, and the slab's size wasn't varied for this case."], "doubts": ["Some of these results are doubtful; see the notes after them."], "reacting_bonds": {"site_and_mechanism": "the two halves go to facing atoms of two dimer rows", "bonds_to_form": ["Si145–Si10", "Cl146–Si11"], "bonds_to_break": ["Si145–Cl146"]}, "outcome": "One saddle was found on the path.", "values": [{"quantity": "barrier", "definition": "The energy of the saddle less that of the path's start.", "eV": {"r²SCAN+rVV10": 0.02, "HSE06-D3(BJ)": 0.04, "rev-vdW-DF2": 0.0, "RPBE": 0.11}, "agreement": "The slab's 3 methods with dispersion span 0.04 eV.", "zero_point_term_to_add_eV": {"r²SCAN+rVV10": 0.0}}, {"quantity": "saddle's energy from the gas", "definition": "The energy of the saddle less that of the reactants apart. It's negative where the saddle lies below the gas's level.", "eV": {"r²SCAN+rVV10": -0.44, "HSE06-D3(BJ)": -0.56, "rev-vdW-DF2": -0.37, "RPBE": 0.47}, "agreement": "The slab's 3 methods with dispersion agree on the sign, and span 0.19 eV, or 43% of r²SCAN+rVV10's value. RPBE, without dispersion, has the opposite sign to r²SCAN+rVV10.", "zero_point_term_to_add_eV": {"r²SCAN+rVV10": 0.01}}, {"quantity": "reverse barrier", "definition": "The energy of the saddle less that of intermediate 1. In RPBE, another of the path's saddles or minima gives a larger value, which is the one given.", "eV": {"r²SCAN+rVV10": 1.86, "HSE06-D3(BJ)": 1.79, "rev-vdW-DF2": 1.57, "RPBE": 1.85}, "agreement": "The slab's 3 methods with dispersion span 0.29 eV, or 16% of r²SCAN+rVV10's value.", "zero_point_term_to_add_eV": {"r²SCAN+rVV10": -0.02}}, {"quantity": "largest rise", "definition": "Each method's own largest rise from one state to a later one, between the reactants and the products, among the states that it calculated. In r²SCAN+rVV10 it's from the path's start to the saddle.", "eV": {"r²SCAN+rVV10": 0.02, "HSE06-D3(BJ)": 0.04, "rev-vdW-DF2": 0.02, "RPBE": 0.47}, "agreement": "The slab's 3 methods with dispersion span 0.02 eV.", "zero_point_term_to_add_eV": {"r²SCAN+rVV10": 0.0}}, {"quantity": "adsorption energy", "definition": "The energy of the path's start less that of the reactants apart. It's negative where the gas binds, before it reacts. Only places near the reacting sites were searched.", "eV": {"r²SCAN+rVV10": -0.46, "HSE06-D3(BJ)": -0.6, "rev-vdW-DF2": -0.37, "RPBE": 0.36}, "agreement": "The slab's 3 methods with dispersion agree on the sign, and span 0.23 eV, or 50% of r²SCAN+rVV10's value. RPBE, without dispersion, has the opposite sign to r²SCAN+rVV10.", "zero_point_term_to_add_eV": {"r²SCAN+rVV10": 0.01}}, {"quantity": "reaction energy", "definition": "The energy of the path's end less that of the reactants apart. It's negative where the step releases energy. The product is the minimum in which this path ends, and may not be the lowest.", "eV": {"r²SCAN+rVV10": -2.29, "HSE06-D3(BJ)": -2.34, "rev-vdW-DF2": -1.92, "RPBE": -1.38}, "agreement": "The slab's 3 methods with dispersion agree on the sign, and span 0.42 eV, or 18% of r²SCAN+rVV10's value. RPBE, without dispersion, has the same sign as r²SCAN+rVV10.", "zero_point_term_to_add_eV": {"r²SCAN+rVV10": 0.02}}, {"quantity": "reaction energy to the lowest product found", "definition": "The same equation's energy, to the lowest product of a separate search over sites and conformers, which a learned potential proposed and DFT relaxed. No path to that product was calculated. This case's series take this value. Its route or site, before it relaxed: the two halves go to the two atoms of one dimer. In it Si11 is bonded to Cl146, Si27, Si23 and Si12; Si12 is bonded to Si145, Si28, Si24 and Si11; Si145 is bonded to H149, H148, Cl147 and Si12; Cl146 is bonded to Si11.", "eV": {"r²SCAN+rVV10": -2.47, "HSE06-D3(BJ)": -2.55, "rev-vdW-DF2": -2.27, "RPBE": -1.59}, "agreement": "The slab's 3 methods with dispersion agree on the sign, and span 0.28 eV, or 11% of r²SCAN+rVV10's value. RPBE, without dispersion, has the same sign as r²SCAN+rVV10."}], "rate_constants": {"about": "log₁₀ of rates in s⁻¹ over one saddle at one site, by harmonic transition-state theory. Each takes its method's energies, and r²SCAN+rVV10's quantum vibrations of the atoms that the zero-point terms cover, with those under 50 cm⁻¹ raised to that. The spread is that of the methods with dispersion. It isn't the whole error, since tunnelling, other paths, anharmonic motion and the other atoms' entropy are left out. None is given where a barrier is too low for the theory, or from a molecule that the method binds by under 3kT. They haven't been checked against measurements, and aren't rates of growth or etching.", "tables": [{"of": "From the gas over the saddle. It's for a free site and an ideal gas at 1 Torr, and holds while adsorbed molecules mostly desorb again. None is given where they would mostly fill the site.", "rates": [{"celsius": 400, "log10_per_second": {"r²SCAN+rVV10": 4.2, "HSE06-D3(BJ)": null, "rev-vdW-DF2": 3.7, "RPBE": -2.6}}, {"celsius": 600, "log10_per_second": {"r²SCAN+rVV10": 3.7, "HSE06-D3(BJ)": 4.4, "rev-vdW-DF2": 3.3, "RPBE": -1.5}, "spread_in_decades": 1.1}, {"celsius": 800, "log10_per_second": {"r²SCAN+rVV10": 3.4, "HSE06-D3(BJ)": 4.0, "rev-vdW-DF2": 3.0, "RPBE": -0.9}, "spread_in_decades": 1.0}, {"celsius": 1000, "log10_per_second": {"r²SCAN+rVV10": 3.2, "HSE06-D3(BJ)": 3.7, "rev-vdW-DF2": 2.9, "RPBE": -0.4}, "spread_in_decades": 0.8}]}, {"of": "From the path's start over the saddle. The molecule can desorb instead, so this doesn't rank gases by how readily they react.", "rates": [{"celsius": 400, "log10_per_second": {"r²SCAN+rVV10": null, "HSE06-D3(BJ)": 11.8, "rev-vdW-DF2": null, "RPBE": null}}, {"celsius": 600, "log10_per_second": {"r²SCAN+rVV10": null, "HSE06-D3(BJ)": 11.9, "rev-vdW-DF2": null, "RPBE": null}}, {"celsius": 800, "log10_per_second": {"r²SCAN+rVV10": null, "HSE06-D3(BJ)": 11.9, "rev-vdW-DF2": null, "RPBE": null}}, {"celsius": 1000, "log10_per_second": {"r²SCAN+rVV10": null, "HSE06-D3(BJ)": 11.9, "rev-vdW-DF2": null, "RPBE": null}}]}, {"of": "Backwards from intermediate 1 over the saddle. In RPBE another saddle or minimum gives a larger rise, so there the step is probably slower.", "rates": [{"celsius": 400, "log10_per_second": {"r²SCAN+rVV10": -1.1, "HSE06-D3(BJ)": -0.5, "rev-vdW-DF2": 1.1, "RPBE": -0.8}, "spread_in_decades": 2.2}, {"celsius": 600, "log10_per_second": {"r²SCAN+rVV10": 2.1, "HSE06-D3(BJ)": 2.5, "rev-vdW-DF2": 3.8, "RPBE": 2.4}, "spread_in_decades": 1.7}, {"celsius": 800, "log10_per_second": {"r²SCAN+rVV10": 4.1, "HSE06-D3(BJ)": 4.5, "rev-vdW-DF2": 5.5, "RPBE": 4.3}, "spread_in_decades": 1.4}, {"celsius": 1000, "log10_per_second": {"r²SCAN+rVV10": 5.5, "HSE06-D3(BJ)": 5.8, "rev-vdW-DF2": 6.7, "RPBE": 5.7}, "spread_in_decades": 1.2}]}]}, "notes": ["Where two minima follow each other on the path, the saddle between them wasn't located. They can differ in conformation or in bonding.", "HSE06-D3(BJ)'s values are less sure, since the program warned of the path's start, the saddle, intermediate 1 and the path's end (dispersion reference change, gap may close)."], "states": {"about": "All of these are r²SCAN+rVV10's, unless a key names another method. An atom's number is its place in the cell, and a bonded neighbour is any atom within about 1.3 times the sum of the covalent radii, which at a saddle can be a mere contact. Energies count from the surface before the step, with any arriving gas far away. An imaginary wavenumber is from DFT's curvature along a direction that the optimiser's model gave, so its size is a lower limit. Stiff vibrations are the harmonic ones above 1300 cm⁻¹, of the atoms around the reacting bonds alone. Bader's charges are left out where their basins were doubtful, and on a slab with covalent bonds between like atoms, where their signs can mislead. Löwdin's are on another scale, and are too positive by the electrons that their orbitals miss, as their mean shows. Atoms' moments are Hirshfeld's. A slab's gap and edges are those of the whole thin slab at its k-points, surface states and underside included, so they aren't the material's own. Those points omit Γ, so they can overstate even the slab's gap, and serve only to compare states. Where a molecule has no bound empty level, its LUMO is a state of its box. The dipole is the whole cell's, and is positive where its positive end is on top.", "in_order": [{"state": "the surface before the step", "is": "a minimum", "bonded_neighbours_Å": {"Si10": "Si9 2.32, Si22 2.40, Si26 2.40", "Si11": "Si12 2.32, Si23 2.37, Si27 2.37"}, "loewdin_charges_e": {"Si10": -0.12, "Si11": 0.21, "mean of all atoms": 0.04}, "gap_eV": {"r²SCAN+rVV10": 0.28, "HSE06-D3(BJ)": 0.64}, "band_edges_from_the_vacuum_eV": {"r²SCAN+rVV10": {"highest_filled": -5.19, "lowest_empty": -4.91}, "HSE06-D3(BJ)": {"highest_filled": -5.35, "lowest_empty": -4.71}}, "dipole_e_Å": -0.34}, {"state": "the arriving gas", "is": "a molecule of SiH₂Cl₂", "lengths_Å": {"Si145–Cl146": 2.04}, "stiff_vibrations_per_cm": [2268, 2280], "bonded_neighbours_Å": {"Si145": "H148 1.47, H149 1.47, Cl146 2.04, Cl147 2.04", "Cl146": "Si145 2.04"}, "loewdin_charges_e": {"Si145": 0.97, "Cl146": -0.24, "mean of all atoms": 0.07}, "homo_lumo_gap_eV": {"r²SCAN+rVV10": 7.38, "HSE06-D3(BJ)": 8.03}}, {"state": "the path's start", "is": "a minimum", "energy_eV": -0.46, "lengths_Å": {"Si145–Si10": 3.52, "Cl146–Si11": 3.5, "Si145–Cl146": 2.05}, "stiff_vibrations_per_cm": [2239, 2290], "bonded_neighbours_Å": {"Si10": "Si9 2.32, Si22 2.40, Si26 2.40", "Si11": "Si12 2.30, Si23 2.34, Si27 2.34", "Si145": "H148 1.47, H149 1.48, Cl147 2.05, Cl146 2.05", "Cl146": "Si145 2.05"}, "loewdin_charges_e": {"Si10": -0.15, "Si11": 0.12, "Si145": 0.91, "Cl146": -0.23, "mean of all atoms": 0.04}, "moments_muB": {"cell": 0.0, "Si12": -0.43, "Si11": 0.23}, "gap_eV": {"r²SCAN+rVV10": 0.22, "HSE06-D3(BJ)": 0.43}, "dipole_e_Å": -0.24}, {"state": "the saddle", "is": "a saddle", "energy_eV": -0.44, "lengths_Å": {"Si145–Si10": 3.28, "Cl146–Si11": 2.88, "Si145–Cl146": 2.1}, "angles_deg": {"Cl146–Si145–Si10": 158, "Si145–Cl146–Si11": 92}, "imaginary_wavenumber_per_cm": 72, "stiff_vibrations_per_cm": [2248, 2304], "bonded_neighbours_Å": {"Si10": "Si9 2.33, Si22 2.40, Si26 2.40", "Si11": "Si12 2.33, Si23 2.35, Si27 2.35", "Si145": "H148 1.47, H149 1.47, Cl147 2.04, Cl146 2.10", "Cl146": "Si145 2.10"}, "loewdin_charges_e": {"Si10": -0.16, "Si11": 0.19, "Si145": 0.89, "Cl146": -0.19, "mean of all atoms": 0.04}, "moments_muB": {"cell": 0.0, "Si12": -0.47, "Si3": 0.11}, "gap_eV": {"r²SCAN+rVV10": 0.12, "HSE06-D3(BJ)": 0.24}, "dipole_e_Å": -0.14}, {"state": "intermediate 1", "is": "a minimum", "energy_eV": -2.3, "lengths_Å": {"Si145–Si10": 2.35, "Cl146–Si11": 2.08, "Si145–Cl146": 4.07}, "stiff_vibrations_per_cm": [2215, 2230], "bonded_neighbours_Å": {"Si10": "Si145 2.35, Si22 2.38, Si26 2.39, Si9 2.39", "Si11": "Cl146 2.08, Si27 2.39, Si23 2.39, Si12 2.41", "Si145": "H148 1.48, H149 1.48, Cl147 2.07, Si10 2.35", "Cl146": "Si11 2.08"}, "loewdin_charges_e": {"Si10": 0.01, "Si11": 0.37, "Si145": 0.65, "Cl146": -0.23, "mean of all atoms": 0.04}, "moments_muB": {"cell": 0.0, "Si12": -0.57, "Si9": 0.5, "Si14": 0.11}, "gap_eV": {"r²SCAN+rVV10": 0.42, "HSE06-D3(BJ)": 0.72}, "dipole_e_Å": -0.34}, {"state": "the path's end", "is": "a minimum", "energy_eV": -2.29, "lengths_Å": {"Si145–Si10": 2.34, "Cl146–Si11": 2.08, "Si145–Cl146": 4.34}, "stiff_vibrations_per_cm": [2212, 2243], "bonded_neighbours_Å": {"Si10": "Si145 2.34, Si22 2.39, Si26 2.39, Si9 2.39", "Si11": "Cl146 2.08, Si27 2.39, Si23 2.39, Si12 2.41", "Si145": "H149 1.48, H148 1.48, Cl147 2.07, Si10 2.34", "Cl146": "Si11 2.08"}, "loewdin_charges_e": {"Si10": 0.01, "Si11": 0.37, "Si145": 0.65, "Cl146": -0.23, "mean of all atoms": 0.04}, "moments_muB": {"cell": 0.0, "Si12": -0.57, "Si9": 0.49, "Si14": 0.11}, "gap_eV": {"r²SCAN+rVV10": 0.41, "HSE06-D3(BJ)": 0.7}, "dipole_e_Å": -0.39}]}, "structures": {"about": "Positions in Å of the reacting groups and the atoms that hold them, with the vacuum along +z. The slab is periodic in its plane, so two bonded atoms may be printed a cell apart. The minima and saddles are r²SCAN+rVV10's.", "the path's start": "Si9 0.97 7.92 14.32; Si10 3.20 7.92 14.97; Si11 8.77 7.92 14.37; Si12 11.06 7.92 14.65; Si22 3.82 6.03 13.62; Si23 8.02 5.83 13.62; Si26 3.83 9.80 13.62; Si27 8.03 10.01 13.62; Si145 6.03 7.49 17.01; Cl146 7.94 7.68 17.76; Cl147 5.61 5.49 16.82; H148 5.10 8.11 17.96; H149 6.05 8.11 15.67", "the saddle": "Si9 0.96 7.91 14.32; Si10 3.20 7.92 14.97; Si11 8.77 7.92 14.39; Si12 11.08 7.92 14.65; Si22 3.82 6.03 13.61; Si23 8.02 5.83 13.62; Si26 3.82 9.80 13.62; Si27 8.03 10.00 13.61; Si145 5.99 7.66 16.69; Cl146 8.01 7.93 17.17; Cl147 5.60 5.67 16.89; H148 5.23 8.47 17.65; H149 5.95 8.08 15.27", "the path's end": "Si9 0.75 7.91 14.56; Si10 3.13 7.92 14.75; Si11 8.63 7.92 14.74; Si12 11.04 7.92 14.71; Si22 3.85 5.96 13.59; Si23 8.04 5.89 13.62; Si26 3.85 9.88 13.59; Si27 8.04 9.94 13.62; Si145 3.67 7.84 17.03; Cl146 8.00 7.92 16.72; Cl147 3.02 6.01 17.72; H148 2.94 8.90 17.77; H149 5.12 7.95 17.29"}, "notes_on_the_results": {"doubts": ["In at least one state a bare dimer is flat, with opposed spins, where the clean face's are buckled. ", "In the path's start the surface's own atoms have moments of 1.2 μB in all, which the surface before the step lacks. The values include that change.", "The program warned of the lowest product in HSE06-D3(BJ) (dispersion reference change).", "One of the potential's lowest adsorbed complexes reacted as DFT relaxed it, by this step or another, so there may be a way with no barrier, or a deeper well before the saddle.", "In the lowest product the tilts of a row that takes no part no longer alternate. Its energy includes that change, which is the surface's own."]}, "run_times": ["relaxations with the learned potential PET-MAD and D3(BJ) (144 atoms): 67 s on 8 vCPUs (AMD EPYC).", "r²SCAN+rVV10 relaxation in our DFT code, with the learned potential PET-MAD choosing the steps, 13 runs (144 to 149 atoms): 79 to 860 s each on 16 vCPUs (AMD EPYC, Intel Xeon, Intel Xeon 6975P-C).", "r²SCAN+rVV10 single point in our DFT code, with a search for lower electronic states, 22 runs (144 to 149 atoms): 182 to 1,369 s each on 16 vCPUs (AMD EPYC, Intel Xeon, Intel Xeon 6975P-C).", "search for the step's paths with the learned potential PET-MAD and D3(BJ) (149 atoms): 4,343 s on 16 vCPUs (AMD EPYC).", "r²SCAN+rVV10 relaxation of a molecule in our DFT code, with the learned potential PET-MAD choosing the steps (5 atoms): 17 s on 8 vCPUs (AMD EPYC).", "r²SCAN+rVV10 single point of a molecule in our DFT code, with a search for lower electronic states (5 atoms): 21 s on 8 vCPUs (AMD EPYC).", "r²SCAN+rVV10 search for saddles and their ends in our DFT code, with the learned potential PET-MAD choosing the steps, 2 runs (149 atoms): 3,052 to 8,085 s each on 16 vCPUs (AMD EPYC).", "rev-vdW-DF2 single point of a molecule in our DFT code, with a search for lower electronic states (5 atoms): 11 s on 8 vCPUs (AMD EPYC).", "RPBE single point of a molecule in our DFT code, with a search for lower electronic states (5 atoms): 7 s on 8 vCPUs (AMD EPYC).", "HSE06-D3(BJ) single point of a molecule in our DFT code, with a search for lower electronic states (5 atoms): 16 s on 8 vCPUs (AMD EPYC).", "rev-vdW-DF2 single point in our DFT code, with a search for lower electronic states, 2 runs (144 to 149 atoms): 111 to 142 s each on 16 vCPUs (AMD EPYC).", "RPBE single point in our DFT code, with a search for lower electronic states, 2 runs (144 to 149 atoms): 128 to 257 s each on 16 vCPUs (AMD EPYC, Intel Xeon).", "HSE06-D3(BJ) single point in our DFT code, with a search for lower electronic states (144 atoms): 27 s on one H200.", "rev-vdW-DF2 single points on 4 structures in our DFT code, with a search for lower electronic states (149 atoms): 1,880 s on 16 vCPUs (Intel Xeon).", "RPBE single points on 4 structures in our DFT code, with a search for lower electronic states (149 atoms): 828 s on 16 vCPUs (AMD EPYC).", "HSE06-D3(BJ) single points on 4 structures in our DFT code, with a search for lower electronic states (149 atoms): 3,638 s on 16 vCPUs (AMD EPYC).", "r²SCAN+rVV10 force constants by finite differences in our DFT code, 5 runs (144 to 149 atoms): 1,004 to 8,336 s each on 16 vCPUs (AMD EPYC, Intel Xeon, Intel Xeon Platinum 8488C).", "r²SCAN+rVV10 force constants by finite differences in our DFT code (5 atoms): 58 s on 8 vCPUs (AMD EPYC).", "search for the lowest product with the learned potential PET-MAD and D3(BJ) (149 atoms): 496 s on 16 vCPUs (AMD EPYC).", "HSE06-D3(BJ) single point in our DFT code, with a search for lower electronic states (149 atoms): 2,097 s on 16 vCPUs (Intel Xeon)."]}